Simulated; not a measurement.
{"formula": "Co2Mn0.75Zr0.25Sn", "space_group": "Fm-3m", "property": "random alloy", "of": {"alloy": "Co2Mn1-xZrxSn", "x": 0.25}, "method": {"name": "r²SCAN on a special quasirandom cell of 64 atoms, at 0 K and without the entropy of mixing", "program": "The DFT code, and icet 4.0 for the arrangement", "known_error": "We have no test on such alloys, and in our tests on eight alloys of two metals, the mixing energy missed the measured or fitted one by 17 meV per atom on average, and by 48 in Cu–Au."}, "notes": ["Those differ slightly, which adds to the error of any difference between the runs, and can by itself fail a check.", "In our tests on metals, r²SCAN made strong magnets' moments 14% too large on average, and gave moments to many that have no magnetic order, which can also shift a mixing energy.", "The cell holds only 4 Zr atoms, so it is a rough stand-in for a random alloy.", "The distances are means over each shared site's 8 nearest atoms.", "Our list of phases has no other structure of this formula, so none was compared.", "r²SCAN puts the magnetic metals Cr, Fe and Co too low in energy beside many of their compounds, so one that has been made can seem unstable, most of all where that element is among its competing phases. In our tests, the formation energies of CoSb, Co₂P, Zr₂Co, HfCo₂, FeGe, FeSi and Cr₃Si lay about 0.1 to 0.2 eV per atom above measured ones, but those of Pt's alloys with Cr or Fe (CrPt₃, FePt, FePt₃ and Fe₃Pt) lay about as far below. r²SCAN puts grey tin, the reference for Sn, about 0.1 eV per atom too far below white tin, the metal (against the real difference in Mehl et al., arXiv:2010.07168). So a metal's formation energy can be about 0.1 eV too high for each Sn atom, as our fit to measured intermetallics also finds, with a wide scatter. That changes its energy above the hull only where elemental Sn is a competing phase."], "values": {"mixing_energy_meV_per_atom": 24.5, "interaction_parameter_eV_per_shared_site": 0.523, "formation_energy_eV_per_atom": -0.173, "net_spin_moment_μB_per_atom": 1.07, "mean_sizes_of_spin_moments_in_atomic_spheres_μB": {"Co": 1.04, "Mn": 3.47, "Zr": 0.22}, "density_g_per_cm3": 9.08, "volume_Å3_per_atom": 13.74, "volume_above_vegards_law_percent": 0.4, "mean_nearest_neighbour_distances_Å": {"Co–Mn": 2.6, "Co–Zr": 2.64}}, "structure": {"cell": {"a": 6.036}, "sites": [["Co", "8c", 0.25, 0.25, 0.25], [{"Mn": 0.75, "Zr": 0.25}, "4a", 0, 0, 0], ["Sn", "4b", 0.5, 0.5, 0.5]], "relaxed_in": "r²SCAN", "starting_structure": "one between the relaxed Co2MnSn and Co2ZrSn, both begun in the structure of Co2MnSn, which is a measured one from the Crystallography Open Database"}, "ground_state": {"method": "r²SCAN", "program": "dft", "energy_above_hull_meV_per_atom": 25}, "notes_on_the_results": {"notes": ["The mixing energy takes the end members on the cell's own k-points, and would be 24.3 meV per atom with them on their usual meshes. In our tests on small cells of metals, the k-points left errors of up to 4 meV per atom in the mixing energy.", "The cell's spins were started in the ferromagnetic order that was found for Co2MnSn, but any on Zr as they lie in Co2ZrSn. No other start was tried, so a lower state may exist, and a real alloy's spins may be disordered. The mixing energy is taken from each end member's own lowest state, which for Co2ZrSn is ferromagnetic.", "Of its spins, 4 of the 4 on Zr ended against the net moment, and none had turned over.", "The structure is the supercell's average, in Co2MnSn's symmetry, and the atoms lie up to 0.08 Å from its sites. A learned potential took the relaxation's first steps, and DFT finished it.", "The formation energy is relative to ferromagnetic fcc Co (lower in r²SCAN than its usual form), antiferromagnetic δ-Mn (lower in r²SCAN than its usual form), ω-Zr (lower in r²SCAN than its usual form) and grey Sn."]}, "run_times": {"this_property": ["r²SCAN single point, 20 runs: from 4 s (4 atoms, 6×6×6 k-mesh, spin-polarised) to 51 s (8 atoms, 864 k-points, spin-polarised) on 4 vCPUs, summing to 6.5 min.", "r²SCAN single point, 3 runs (spin-polarised): from 11 s (8 atoms, 864 k-points) to 20 s (16 atoms, 384 k-points) on 16 vCPUs (AMD EPYC), summing to 44 s.", "r²SCAN single point (64 atoms, 5×5×5 k-mesh, spin-polarised): 8.3 min on 32 vCPUs (AMD EPYC).", "r²SCAN relaxation, 5 runs (spin-polarised): from 6 s (4 atoms, 9×9×9 k-mesh, 4 steps) to 2.0 min (8 atoms, 392 k-points, 9 steps) on 4 vCPUs, summing to 3.1 min.", "r²SCAN relaxation, 7 runs (spin-polarised): from 8 s (4 atoms, 15×15×15 k-mesh, 4 steps) to 10 min (64 atoms, 48 k-points, 4 steps) on 16 vCPUs (AMD EPYC), summing to 12 min.", "r²SCAN single point, 3 runs (spin-polarised, light settings): from 14 s (4 atoms, 9×9×9 k-mesh) to 2.6 min (8 atoms, 512 k-points) on 4 vCPUs, summing to 3.3 min.", "r²SCAN single point with band energies, 3 runs (4 atoms, spin-polarised): from 13 s (15×15×15 k-mesh, bands at 11 k-points) to 18 s (15×15×15 k-mesh, bands at 132 k-points) on 4 vCPUs, summing to 47 s.", "r²SCAN single point with density of states (4 atoms, 14×14×14 k-mesh, spin-polarised): 5 s on 16 vCPUs (AMD EPYC).", "r²SCAN+SOC single point with density of states (4 atoms, 14×14×14 k-mesh): 2.7 min on 4 vCPUs (AMD EPYC 9R45).", "The learned potential PET-OMat, first guess at the structure, which DFT may not use (4 atoms): 6 s on 4 vCPUs (AMD EPYC).", "The learned potential PET-OMat, relaxations of the shaken end members, with the choice of their supercell (64 atoms): 22 s on 4 vCPUs (AMD EPYC).", "icet and the learned potential PET-OMat, search for a special quasirandom structure, and its relaxation to start DFT from (64 atoms): 23 s on 4 vCPUs (AMD EPYC).", "Together these used 8.9 vCPU-hours.", "Of these, the runs added for a random alloy's supercell (methods run: r²SCAN, a learned potential) used 8.7 vCPU-hours.", "A calculation may also rest on runs that weren't added for it.", "Its runs, timed or not, include those on its pure end members."]}}